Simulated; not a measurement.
{"formula": "Y4Ag2In5", "space_group": "P2/m", "property": "electric field gradients and quadrupole couplings", "method": {"name": "r²SCAN", "program": "dft", "known_error": "In our tests on 74 crystals, 83 quadrupole couplings of various elements lay typically 10% from the measured ones, and within 25% four times in five, though small ones can be far off."}, "notes": ["The gradients are for atoms at rest. Vzz is the tensor's principal value of largest size. A coupling is the size of eQVzz/h, for the isotope's tabulated quadrupole moment Q (Stone, IAEA, INDC(NDS)-0833, 2021). A site's number counts its element's sites in the structure's order.", "Spin–orbit coupling is left out, which can move the gradients at and beside In. In our tests it moved some heavy elements' by next to nothing, and Bi's in Bi₂Se₃ by over half."], "caution": "Some of these results are doubtful; see the notes after them.", "values": {"sites": {"Y1": {"Vzz_1e21_V_per_m2": 2.53, "asymmetry": 0.17}, "Y2": {"Vzz_1e21_V_per_m2": 1.5, "asymmetry": 0.18}, "Ag": {"Vzz_1e21_V_per_m2": 10.7, "asymmetry": 0.53}, "In1": {"Vzz_1e21_V_per_m2": -15.0, "asymmetry": 0.19, "Vzz_axis": "at 63° to its shortest bond (to In)", "isotope": "115In", "quadrupole_coupling_size_MHz": 280, "highest_NQR_line_MHz": 46.5}, "In2": {"Vzz_1e21_V_per_m2": -9.23, "asymmetry": 0.28, "Vzz_axis": "at 30° to its shortest bond (to Ag)", "isotope": "115In", "quadrupole_coupling_size_MHz": 172, "highest_NQR_line_MHz": 28.5}, "In3": {"Vzz_1e21_V_per_m2": -8.92, "asymmetry": 0.37, "Vzz_axis": "along c", "isotope": "115In", "quadrupole_coupling_size_MHz": 166, "highest_NQR_line_MHz": 27.4}}}, "structure": {"cell": {"a": 7.716, "b": 3.593, "c": 9.947, "beta": 94.7}, "sites": [["Y", "2m", 0.2417, 0, 0.5606], ["Y", "2m", 0.3247, 0, 0.1226], ["Ag", "2n", 0.4344, 0.5, 0.3655], ["In", "1b", 0, 0.5, 0], ["In", "2n", 0.0568, 0.5, 0.3071], ["In", "2n", 0.3198, 0.5, 0.841]], "relaxed_in": "r²SCAN", "starting_structure": "a calculated one from the Alexandria database"}, "ground_state": {"method": "r²SCAN", "program": "dft", "energy_above_hull_meV_per_atom": 71, "magnetic_order": "none"}, "notes_on_the_results": {"notes": ["By Löwdin's projections, In1's p orbital along the axis of Vzz holds 0.88 electrons, and the two across it 0.66 each on average; In2's p orbital along the axis of Vzz holds 0.90 electrons, and the two across it 0.73 each on average; In3's p orbital along the axis of Vzz holds 0.89 electrons, and the two across it 0.73 each on average. These counts move charge from anions to cations, so they compare only between sites with like neighbours, and to about 0.03 electron. In our tests such counts followed large changes of a gradient, but not always those of about 10%.", "At Y1, Y2 and Ag, a coarser mesh of k-points may change the gradient by up to a quarter, or by 0.04 × 10²¹ V/m² where it is small."]}, "run_times": {"this_property": ["r²SCAN single point with electric field gradients, 2 runs (11 atoms): 12 s (320 k-points) and 21 s (700 k-points) on 16 vCPUs (Intel Xeon).", "r²SCAN single point (11 atoms, 320 k-points): 28 s on 16 vCPUs (Intel Xeon).", "Together these used 16 vCPU-minutes."]}}